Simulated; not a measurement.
{"formula": "CaTa2O6", "space_group": "C2/m", "property": "electric field gradients and quadrupole couplings", "method": {"name": "r²SCAN", "program": "dft", "known_error": "In our tests on 74 crystals, 83 quadrupole couplings of various elements lay typically 10% from the measured ones, and within 25% four times in five, though small ones can be far off."}, "notes": ["The gradients are for atoms at rest. Vzz is the tensor's principal value of largest size. A coupling is the size of eQVzz/h, for the isotope's tabulated quadrupole moment Q (Stone, IAEA, INDC(NDS)-0833, 2021). A site's number counts its element's sites in the structure's order.", "Spin–orbit coupling is left out, which can move the gradients at and beside Ta. In our tests it moved some heavy elements' by next to nothing, and Bi's in Bi₂Se₃ by over half.", "The remaining notes are on the crystal's structure and ground state.", "In a wide-gap oxide of Ti, V, Nb, Ta, Mo or W, the gap in r²SCAN is typically 0 to 15% below the measured edge of absorption, by our tests."], "caution": "Some of these results are doubtful; see the notes after them.", "structure": {"cell": {"a": 9.976, "b": 3.817, "c": 7.241, "beta": 116.1}, "sites": [["Ca", "2a", 0, 0, 0], ["Ta", "4i", 0.1785, 0, 0.626], ["O", "4i", 0.0158, 0, 0.6862], ["O", "4i", 0.2995, 0, 0.4336], ["O", "4i", 0.3369, 0, 0.8786]], "relaxed_in": "r²SCAN", "starting_structure": "a calculated one from the Alexandria database"}, "values": {"sites": {"Ca": {"Vzz_1e21_V_per_m2": 3.06, "asymmetry": 0.1, "isotope": "43Ca", "quadrupole_coupling_size_MHz": 3.02, "highest_NQR_line_MHz": 0.646}, "Ta": {"Vzz_1e21_V_per_m2": -15.3, "asymmetry": 0.2, "isotope": "181Ta", "quadrupole_coupling_size_MHz": 1170, "highest_NQR_line_MHz": 250}, "O1": {"Vzz_1e21_V_per_m2": 1.26, "asymmetry": 0.95, "Vzz_axis": "along b", "isotope": "17O", "quadrupole_coupling_size_MHz": 0.782, "highest_NQR_line_MHz": 0.209}, "O2": {"Vzz_1e21_V_per_m2": -4.02, "asymmetry": 0.69, "Vzz_axis": "at 86° to its shortest bond (to Ta)", "isotope": "17O", "quadrupole_coupling_size_MHz": 2.49, "highest_NQR_line_MHz": 0.693}, "O3": {"Vzz_1e21_V_per_m2": -2.54, "asymmetry": 0.47, "Vzz_axis": "towards a neighbouring Ta", "isotope": "17O", "quadrupole_coupling_size_MHz": 1.57, "highest_NQR_line_MHz": 0.453}}}, "ground_state": {"method": "r²SCAN", "program": "dft", "energy_above_hull_meV_per_atom": 46, "magnetic_order": "none"}, "notes_on_the_results": {"notes": ["By Löwdin's projections, O1's p orbital along the axis of Vzz holds 1.64 electrons, and the two across it 1.65 each on average; O2's p orbital along the axis of Vzz holds 1.74 electrons, and the two across it 1.64 each on average; O3's p orbital along the axis of Vzz holds 1.65 electrons, and the two across it 1.63 each on average. These counts move charge from anions to cations, so they compare only between sites with like neighbours, and to about 0.03 electron. In our tests an imbalance of under 0.2 electron followed the gradient poorly.", "Where the asymmetry is near 1, Vzz's sign and axis say little.", "The remaining notes are on the crystal's structure and ground state.", "The crystal lies 46 meV per atom above another structure of this formula, a measured one (COD 9012587) in space group Pnma."]}, "run_times": {"this_property": ["r²SCAN single point with electric field gradients (9 atoms, 375 k-points): 11 s on 4 vCPUs (AMD EPYC).", "r²SCAN single point (9 atoms, 375 k-points): 10 s on 4 vCPUs (AMD EPYC).", "Together these used 84 vCPU-seconds."]}}